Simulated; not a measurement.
{"material": "amorphous In₀.₇Hf₀.₃O₁.₆₅ on 4H-SiC", "family": "amorphous insulators on GaN and silicon carbide", "design": {"channel": "4H-SiC", "host": "In", "guest": "Hf", "share": 0.3, "nitrogen": 0}, "what": "one periodic stack of amorphous In₀.₇Hf₀.₃O₁.₆₅ and 4H-SiC(0001), with two interfaces", "formula": "Hf12In28C120H24O78Si120", "method": "Quenched from the melt with the learned potential PET-MAD, and partly relaxed in r²SCAN with the channel's inner planes held. The barriers use this stack's line-up, HSE06 edges for the channel, and dielectric-dependent PBE0 edges for the vibrating glass. The channel is two mirrored halves, whose backs are capped with hydrogen and face each other across a gap.", "check_against_measurements": {"summary": "Barriers for holes were compared with 18 photoemission values from three groups, mostly of simple oxides on GaN. A change of insulator within one group's values was 0.63 eV off, against 1.03 eV for predicting no change, but among the metal oxides alone it was hardly better than predicting no change. Barriers for electrons failed the same check (1.6 eV off, no better than no change), and oxynitrides, the interface's own dipole and the other properties are unchecked.", "properties": {"barrier for holes": {"bar": "missed, with an error in a change of 0.63 eV, where 0.5 was allowed and predicting no change gives 1.03", "least_change_taken_as_resolved": "0.65 eV"}}, "failed": {"barrier for electrons": "an error in a change of 1.63 eV, against a bar of 0.50 and 1.60 for predicting no change"}}, "known_limit": "Against 12 measured cases on GaN and SiC, ten of this method's conduction edges were within about 0.8 eV, as often high as low. MgO's was about 3 eV too low, and that of an oxide of Al and Ti 1.5 eV too high. So a change in the barrier for electrons between insulators was no better than predicting none.", "caveats": ["By our own rule, a cell is partly crystallised if its cations' strongest Bragg peak is over half a perfect crystal's. Glassy ones have 0.15 to 0.4 of it, and some lie between.", "The hybrid's gaps of these glasses can miss those of real films by about 2 eV either way. Silica's is 9.9 eV against a measured 8.9 (Afanas'ev and Stesmans, 2000), and MgO's barriers on GaN are 2.3 eV for holes and 0.1 for electrons, against a measured 1.2 and 2.8 (Supardan and colleagues, 2019)."], "quench_ps": 13.8, "partly_crystallised": false, "strongest_bragg_peak_of_the_cations": 0.493, "barriers_ev": {"electrons": -1.2, "holes": 1.666}, "r2scan_gap_at_one_k_point_ev": 1.851, "largest_force_left_ev_angstrom": 0.131, "structure_from_learned_potential": {"lattice_angstrom": [[9.228, 5.328, 0.0], [-9.228, 5.328, 0.0], [0.0, 0.0, 46.738]], "sites_fractional": [["Si", 0.9989, 0.501, 0.5854], ["Si", 0.1683, 0.8349, 0.5861], ["Si", 0.9995, 0.9991, 0.5855], ["Si", 0.1682, 0.3323, 0.5872], ["Si", 0.3329, 0.6668, 0.5868], ["Si", 0.3338, 0.1665, 0.5859], ["Si", 0.5048, 0.5, 0.5861], ["Si", 0.6645, 0.8294, 0.5885], ["Si", 0.5031, 0.9976, 0.5846], ["Si", 0.663, 0.3292, 0.5857], ["Si", 0.838, 0.67, 0.5868], ["Si", 0.8348, 0.1684, 0.5875], ["C", 0.1671, 0.6668, 0.5729], ["C", 0.3356, 0.0006, 0.5726], ["C", 0.1669, 0.1666, 0.5729], ["C", 0.3348, 0.4996, 0.5741], ["C", 0.5002, 0.8296, 0.5728], ["C", 0.4994, 0.3322, 0.5722], ["C", 0.6699, 0.6675, 0.5734], ["C", 0.8312, 0.9991, 0.5741], ["C", 0.6693, 0.1665, 0.5724], ["C", 0.831, 0.4992, 0.5732], ["C", 0.0017, 0.8343, 0.5723], ["C", 0.0023, 0.334, 0.5735], ["Si", 0.1669, 0.6668, 0.5325], ["Si", 0.3335, 0.0002, 0.5324], ["Si", 0.1667, 0.1668, 0.5325], ["Si", 0.3333, 0.4998, 0.533], ["Si", 0.5002, 0.8323, 0.5325], ["Si", 0.4998, 0.3331, 0.5322], ["Si", 0.6674, 0.6672, 0.5329], ["Si", 0.8323, 0.9996, 0.5331], ["Si", 0.6675, 0.1667, 0.5323], ["Si", 0.8325, 0.4999, 0.5326], ["Si", 0.0, 0.8334, 0.5323], ["Si", 0.0004, 0.3331, 0.5328], ["C", 0.1667, 0.5, 0.5191], ["C", 0.3333, 0.8333, 0.5191], ["C", 0.1667, 1.0, 0.5191], ["C", 0.3333, 0.3333, 0.5191], ["C", 0.5, 0.6667, 0.5191], ["C", 0.5, 0.1667, 0.5191], ["C", 0.6667, 0.5, 0.5191], ["C", 0.8333, 0.8333, 0.5191], ["C", 0.6667, 1.0, 0.5191], ["C", 0.8333, 0.3333, 0.5191], ["C", 0.0, 0.6667, 0.5191], ["C", 0.0, 0.1667, 0.5191], ["Si", 0.1667, 0.5, 0.4786], ["Si", 0.3333, 0.8333, 0.4786], ["Si", 0.1667, 1.0, 0.4786], ["Si", 0.3333, 0.3333, 0.4786], ["Si", 0.5, 0.6667, 0.4786], ["Si", 0.5, 0.1667, 0.4786], ["Si", 0.6667, 0.5, 0.4786], ["Si", 0.8333, 0.8333, 0.4786], ["Si", 0.6667, 1.0, 0.4786], ["Si", 0.8333, 0.3333, 0.4786], ["Si", 0.0, 0.6667, 0.4786], ["Si", 0.0, 0.1667, 0.4786], ["C", 0.1667, 0.6667, 0.4651], ["C", 0.3333, 0.0, 0.4651], ["C", 0.1667, 0.1667, 0.4651], ["C", 0.3333, 0.5, 0.4651], ["C", 0.5, 0.8333, 0.4651], ["C", 0.5, 0.3333, 0.4651], ["C", 0.6667, 0.6667, 0.4651], ["C", 0.8333, 0.0, 0.4651], ["C", 0.6667, 0.1667, 0.4651], ["C", 0.8333, 0.5, 0.4651], ["C", 0.0, 0.8333, 0.4651], ["C", 0.0, 0.3333, 0.4651], ["Si", 0.1667, 0.6667, 0.4247], ["Si", 0.3333, 0.0, 0.4247], ["Si", 0.1667, 0.1667, 0.4247], ["Si", 0.3333, 0.5, 0.4247], ["Si", 0.5, 0.8333, 0.4247], ["Si", 0.5, 0.3333, 0.4247], ["Si", 0.6667, 0.6667, 0.4247], ["Si", 0.8333, 0.0, 0.4247], ["Si", 0.6667, 0.1667, 0.4247], ["Si", 0.8333, 0.5, 0.4247], ["Si", 0.0, 0.8333, 0.4247], ["Si", 0.0, 0.3333, 0.4247], ["C", 1.0, 0.5, 0.4114], ["C", 0.1667, 0.8333, 0.4114], ["C", 0.0, 0.0, 0.4114], ["C", 0.1667, 0.3333, 0.4114], ["C", 0.3333, 0.6667, 0.4114], ["C", 0.3333, 0.1667, 0.4114], ["C", 0.5, 0.5, 0.4114], ["C", 0.6667, 0.8333, 0.4114], ["C", 0.5, 1.0, 0.4114], ["C", 0.6667, 0.3333, 0.4114], ["C", 0.8333, 0.6667, 0.4114], ["C", 0.8333, 0.1667, 0.4114], ["Si", 1.0, 0.5, 0.3708], ["Si", 0.1667, 0.8333, 0.3708], ["Si", 0.0, 0.0, 0.3708], ["Si", 0.1667, 0.3333, 0.3708], ["Si", 0.3333, 0.6667, 0.3708], ["Si", 0.3333, 0.1667, 0.3708], ["Si", 0.5, 0.5, 0.3708], ["Si", 0.6667, 0.8333, 0.3708], ["Si", 0.5, 1.0, 0.3708], ["Si", 0.6667, 0.3333, 0.3708], ["Si", 0.8333, 0.6667, 0.3708], ["Si", 0.8333, 0.1667, 0.3708], ["C", 0.1667, 0.6667, 0.3574], ["C", 0.3333, 0.0, 0.3574], ["C", 0.1667, 0.1667, 0.3574], ["C", 0.3333, 0.5, 0.3574], ["C", 0.5, 0.8333, 0.3574], ["C", 0.5, 0.3333, 0.3574], ["C", 0.6667, 0.6667, 0.3574], ["C", 0.8333, 0.0, 0.3574], ["C", 0.6667, 0.1667, 0.3574], ["C", 0.8333, 0.5, 0.3574], ["C", 0.0, 0.8333, 0.3574], ["C", 0.0, 0.3333, 0.3574], ["H", 0.1667, 0.6667, 0.3345], ["H", 0.3333, 0.0, 0.3345], ["H", 0.1667, 0.1667, 0.3345], ["H", 0.3333, 0.5, 0.3345], ["H", 0.5, 0.8333, 0.3345], ["H", 0.5, 0.3333, 0.3345], ["H", 0.6667, 0.6667, 0.3345], ["H", 0.8333, 0.0, 0.3345], ["H", 0.6667, 0.1667, 0.3345], ["H", 0.8333, 0.5, 0.3345], ["H", 0.0, 0.8333, 0.3345], ["H", 0.0, 0.3333, 0.3345], ["Si", 0.0015, 0.5074, 0.9985], ["Si", 0.1655, 0.8395, 0.0021], ["Si", 0.0033, 0.008, 0.9976], ["Si", 0.1701, 0.3399, 0.0001], ["Si", 0.3326, 0.6743, 0.001], ["Si", 0.3345, 0.1683, 0.0005], ["Si", 0.4987, 0.5032, 0.0015], ["Si", 0.6651, 0.8318, 0.0004], ["Si", 0.5008, 0.0038, 0.0015], ["Si", 0.667, 0.3394, 0.9992], ["Si", 0.8364, 0.6748, 0.0003], ["Si", 0.8349, 0.1738, 0.9996], ["C", 0.1651, 0.6702, 0.014], ["C", 0.3352, 0.004, 0.0145], ["C", 0.1689, 0.1719, 0.013], ["C", 0.3337, 0.5068, 0.0138], ["C", 0.5004, 0.837, 0.014], ["C", 0.5003, 0.336, 0.0134], ["C", 0.6666, 0.668, 0.0142], ["C", 0.834, 0.0044, 0.012], ["C", 0.6681, 0.1727, 0.0133], ["C", 0.8347, 0.5041, 0.0128], ["C", 0.0003, 0.8417, 0.0138], ["C", 0.0018, 0.3395, 0.0124], ["Si", 0.1658, 0.6665, 0.0541], ["Si", 0.3337, 0.0008, 0.0544], ["Si", 0.1667, 0.1671, 0.0535], ["Si", 0.3333, 0.5011, 0.0541], ["Si", 0.5, 0.8338, 0.0542], ["Si", 0.5003, 0.3336, 0.0539], ["Si", 0.6669, 0.6669, 0.0541], ["Si", 0.8338, 0.0008, 0.0531], ["Si", 0.6672, 0.168, 0.0538], ["Si", 0.8337, 0.5004, 0.0534], ["Si", 0.9997, 0.8352, 0.0538], ["Si", 0.0001, 0.3344, 0.0534], ["C", 0.1667, 0.5, 0.0672], ["C", 0.3333, 0.8333, 0.0672], ["C", 0.1667, 1.0, 0.0672], ["C", 0.3333, 0.3333, 0.0672], ["C", 0.5, 0.6667, 0.0672], ["C", 0.5, 0.1667, 0.0672], ["C", 0.6667, 0.5, 0.0672], ["C", 0.8333, 0.8333, 0.0672], ["C", 0.6667, 1.0, 0.0672], ["C", 0.8333, 0.3333, 0.0672], ["C", 0.0, 0.6667, 0.0672], ["C", 0.0, 0.1667, 0.0672], ["Si", 0.1667, 0.5, 0.1077], ["Si", 0.3333, 0.8333, 0.1077], ["Si", 0.1667, 1.0, 0.1077], ["Si", 0.3333, 0.3333, 0.1077], ["Si", 0.5, 0.6667, 0.1077], ["Si", 0.5, 0.1667, 0.1077], ["Si", 0.6667, 0.5, 0.1077], ["Si", 0.8333, 0.8333, 0.1077], ["Si", 0.6667, 1.0, 0.1077], ["Si", 0.8333, 0.3333, 0.1077], ["Si", 0.0, 0.6667, 0.1077], ["Si", 0.0, 0.1667, 0.1077], ["C", 0.1667, 0.6667, 0.1212], ["C", 0.3333, 0.0, 0.1212], ["C", 0.1667, 0.1667, 0.1212], ["C", 0.3333, 0.5, 0.1212], ["C", 0.5, 0.8333, 0.1212], ["C", 0.5, 0.3333, 0.1212], ["C", 0.6667, 0.6667, 0.1212], ["C", 0.8333, 0.0, 0.1212], ["C", 0.6667, 0.1667, 0.1212], ["C", 0.8333, 0.5, 0.1212], ["C", 0.0, 0.8333, 0.1212], ["C", 0.0, 0.3333, 0.1212], ["Si", 0.1667, 0.6667, 0.1616], ["Si", 0.3333, 0.0, 0.1616], ["Si", 0.1667, 0.1667, 0.1616], ["Si", 0.3333, 0.5, 0.1616], ["Si", 0.5, 0.8333, 0.1616], ["Si", 0.5, 0.3333, 0.1616], ["Si", 0.6667, 0.6667, 0.1616], ["Si", 0.8333, 0.0, 0.1616], ["Si", 0.6667, 0.1667, 0.1616], ["Si", 0.8333, 0.5, 0.1616], ["Si", 0.0, 0.8333, 0.1616], ["Si", 0.0, 0.3333, 0.1616], ["C", 1.0, 0.5, 0.175], ["C", 0.1667, 0.8333, 0.175], ["C", 0.0, 0.0, 0.175], ["C", 0.1667, 0.3333, 0.175], ["C", 0.3333, 0.6667, 0.175], ["C", 0.3333, 0.1667, 0.175], ["C", 0.5, 0.5, 0.175], ["C", 0.6667, 0.8333, 0.175], ["C", 0.5, 1.0, 0.175], ["C", 0.6667, 0.3333, 0.175], ["C", 0.8333, 0.6667, 0.175], ["C", 0.8333, 0.1667, 0.175], ["Si", 1.0, 0.5, 0.2155], ["Si", 0.1667, 0.8333, 0.2155], ["Si", 0.0, 0.0, 0.2155], ["Si", 0.1667, 0.3333, 0.2155], ["Si", 0.3333, 0.6667, 0.2155], ["Si", 0.3333, 0.1667, 0.2155], ["Si", 0.5, 0.5, 0.2155], ["Si", 0.6667, 0.8333, 0.2155], ["Si", 0.5, 1.0, 0.2155], ["Si", 0.6667, 0.3333, 0.2155], ["Si", 0.8333, 0.6667, 0.2155], ["Si", 0.8333, 0.1667, 0.2155], ["C", 0.1667, 0.6667, 0.229], ["C", 0.3333, 0.0, 0.229], ["C", 0.1667, 0.1667, 0.229], ["C", 0.3333, 0.5, 0.229], ["C", 0.5, 0.8333, 0.229], ["C", 0.5, 0.3333, 0.229], ["C", 0.6667, 0.6667, 0.229], ["C", 0.8333, 0.0, 0.229], ["C", 0.6667, 0.1667, 0.229], ["C", 0.8333, 0.5, 0.229], ["C", 0.0, 0.8333, 0.229], ["C", 0.0, 0.3333, 0.229], ["H", 0.1667, 0.6667, 0.2519], ["H", 0.3333, 0.0, 0.2519], ["H", 0.1667, 0.1667, 0.2519], ["H", 0.3333, 0.5, 0.2519], ["H", 0.5, 0.8333, 0.2519], ["H", 0.5, 0.3333, 0.2519], ["H", 0.6667, 0.6667, 0.2519], ["H", 0.8333, 0.0, 0.2519], ["H", 0.6667, 0.1667, 0.2519], ["H", 0.8333, 0.5, 0.2519], ["H", 0.0, 0.8333, 0.2519], ["H", 0.0, 0.3333, 0.2519], ["O", 0.6017, 0.8705, 0.689], ["In", 0.3531, 0.365, 0.6499], ["O", 0.0716, 0.1671, 0.7289], ["O", 0.4474, 0.3609, 0.7282], ["O", 0.2212, 0.981, 0.7253], ["O", 0.367, 0.206, 0.9106], ["O", 0.7194, 0.0076, 0.7422], ["O", 0.6488, 0.3103, 0.6206], ["O", 0.3143, 0.6696, 0.6822], ["O", 0.5343, 0.5679, 0.9118], ["O", 0.0136, 0.4019, 0.6707], ["O", 0.1871, 0.7417, 0.7906], ["O", 0.5528, 0.1385, 0.7271], ["In", 0.345, 0.5226, 0.938], ["O", 0.5041, 0.4356, 0.8121], ["In", 0.8813, 0.9067, 0.8337], ["O", 0.4225, 0.5584, 0.8625], ["O", 0.6512, 0.8132, 0.6233], ["In", 0.0587, 0.6787, 0.8258], ["O", 0.742, 0.4788, 0.6746], ["O", 0.1841, 0.3501, 0.965], ["In", 0.1779, 0.1825, 0.9386], ["O", 0.0408, 0.1032, 0.8132], ["O", 0.5091, 0.9938, 0.6193], ["In", 0.1518, 0.6085, 0.6512], ["In", 0.2822, 0.6268, 0.7677], ["In", 0.9182, 0.9482, 0.7079], ["O", 0.3038, 0.8974, 0.9182], ["O", 0.855, 0.687, 0.622], ["O", 0.2327, 0.5982, 0.9123], ["O", 0.8859, 0.116, 0.6873], ["Hf", 0.4088, 0.371, 0.882], ["Hf", 0.334, 0.4667, 0.8232], ["O", 0.1238, 0.431, 0.838], ["Hf", 0.6222, 0.3268, 0.826], ["O", 0.8487, 0.8054, 0.673], ["O", 0.3329, 0.8005, 0.7401], ["In", 0.6839, 0.8146, 0.7607], ["O", 0.0638, 0.877, 0.8347], ["Hf", 0.4778, 0.1284, 0.6466], ["O", 0.3361, 0.1578, 0.9652], ["In", 0.0749, 0.1737, 0.7721], ["O", 0.8307, 0.1835, 0.964], ["Hf", 0.8181, 0.5787, 0.8715], ["O", 0.8289, 0.5336, 0.8297], ["O", 0.659, 0.1882, 0.6709], ["In", 0.4461, 0.3385, 0.7719], ["In", 0.5295, 0.8827, 0.8164], ["O", 0.5002, 0.5537, 0.6757], ["In", 0.2594, 0.1751, 0.7077], ["O", 0.2723, 0.1203, 0.7801], ["In", 0.1008, 0.4563, 0.8814], ["O", 0.3223, 0.6788, 0.9652], ["O", 0.8417, 0.6852, 0.9661], ["In", 0.9943, 0.1558, 0.6482], ["O", 0.1003, 0.0459, 0.6737], ["O", 0.7816, 0.745, 0.8669], ["O", 0.7425, 0.2314, 0.842], ["O", 0.0292, 0.612, 0.8702], ["Hf", 0.1851, 0.7151, 0.9393], ["O", 0.8758, 0.0775, 0.8573], ["O", 0.487, 0.6468, 0.7455], ["O", 0.1637, 0.837, 0.6206], ["In", 0.6105, 0.3312, 0.705], ["In", 0.7047, 0.1802, 0.7644], ["O", 0.712, 0.8625, 0.8048], ["Hf", 0.7274, 0.1068, 0.8773], ["O", 0.3283, 0.67, 0.6223], ["O", 0.5148, 0.006, 0.7856], ["O", 0.8447, 0.1826, 0.6227], ["O", 0.2311, 0.3517, 0.6877], ["In", 0.6781, 0.9908, 0.9439], ["O", 0.0832, 0.7341, 0.6741], ["O", 0.2278, 0.3456, 0.9077], ["In", 0.5919, 0.7462, 0.8807], ["O", 0.341, 0.1719, 0.6211], ["In", 0.6872, 0.6237, 0.6531], ["O", 0.628, 0.1438, 0.9157], ["O", 0.4242, 0.2421, 0.6749], ["O", 0.1676, 0.8408, 0.9678], ["O", 0.9042, 0.2941, 0.8986], ["In", 0.2586, 0.8325, 0.7025], ["Hf", 0.3833, 0.5617, 0.7079], ["In", 0.3145, 0.9545, 0.765], ["O", 0.0013, 0.9983, 0.6207], ["O", 0.8773, 0.8491, 0.746], ["Hf", 0.6768, 0.0656, 0.7044], ["O", 0.1709, 0.3248, 0.6232], ["Hf", 0.0255, 0.3243, 0.7098], ["O", 0.6505, 0.8162, 0.966], ["In", 0.8297, 0.3507, 0.9352], ["O", 0.0134, 0.0258, 0.9628], ["O", 0.5636, 0.9096, 0.8593], ["In", 0.2335, 0.0896, 0.826], ["In", 0.4965, 0.8253, 0.6506], ["O", 0.8369, 0.2906, 0.7233], ["O", 0.3919, 0.9488, 0.6688], ["O", 0.0087, 0.5188, 0.9625], ["In", 0.8243, 0.3674, 0.6496], ["O", 0.4904, 0.4987, 0.9664], ["O", 0.8119, 0.5193, 0.9137], ["In", 0.9398, 0.2383, 0.8252], ["O", 0.9908, 0.5062, 0.6203], ["O", 0.4424, 0.1483, 0.8353], ["Hf", 0.0274, 0.8564, 0.6499], ["O", 0.5049, 0.0064, 0.9662], ["O", 0.1874, 0.4888, 0.7315], ["Hf", 0.4322, 0.0891, 0.9329], ["O", 0.9109, 0.2363, 0.7821], ["O", 0.2769, 0.2811, 0.8496], ["O", 0.6098, 0.413, 0.8679], ["O", 0.7075, 0.9367, 0.9047], ["O", 0.5157, 0.4973, 0.621], ["O", 0.2559, 0.3825, 0.7829], ["In", 0.6751, 0.55, 0.9413], ["O", 0.6635, 0.3455, 0.9634], ["O", 0.3937, 0.6646, 0.8068], ["O", 0.6355, 0.3174, 0.7825]]}, "structure_after_r2scan": {"lattice_angstrom": [[9.228, 5.328, 0.0], [-9.228, 5.328, 0.0], [0.0, 0.0, 46.738]], "sites_fractional": [["Si", 0.9997, 0.5, 0.5855], ["Si", 0.1685, 0.8344, 0.5859], ["Si", 0.9987, 0.9966, 0.5851], ["Si", 0.1674, 0.3306, 0.587], ["Si", 0.3334, 0.6656, 0.5868], ["Si", 0.3342, 0.1648, 0.5858], ["Si", 0.5033, 0.498, 0.5858], ["Si", 0.6652, 0.8279, 0.5881], ["Si", 0.5011, 0.995, 0.585], ["Si", 0.6623, 0.3273, 0.5856], ["Si", 0.8379, 0.6676, 0.5864], ["Si", 0.8344, 0.167, 0.5873], ["C", 0.1676, 0.6661, 0.573], ["C", 0.3356, 0.9994, 0.5725], ["C", 0.1668, 0.1649, 0.573], ["C", 0.3342, 0.4984, 0.5739], ["C", 0.5005, 0.8289, 0.5729], ["C", 0.4992, 0.3311, 0.5721], ["C", 0.6694, 0.6655, 0.5733], ["C", 0.831, 0.9978, 0.5738], ["C", 0.6676, 0.164, 0.5727], ["C", 0.831, 0.4969, 0.5733], ["C", 0.0014, 0.8323, 0.5721], ["C", 0.0019, 0.333, 0.5734], ["Si", 0.1671, 0.6666, 0.5326], ["Si", 0.3336, 0.0, 0.5323], ["Si", 0.1668, 0.1666, 0.5325], ["Si", 0.3331, 0.4996, 0.5329], ["Si", 0.5002, 0.8322, 0.5326], ["Si", 0.4998, 0.3328, 0.5322], ["Si", 0.6674, 0.6668, 0.5328], ["Si", 0.8321, 0.9993, 0.533], ["Si", 0.6671, 0.1661, 0.5324], ["Si", 0.8325, 0.4994, 0.5326], ["Si", 1.0, 0.833, 0.5322], ["Si", 0.0005, 0.3331, 0.5328], ["C", 0.1667, 0.5, 0.5191], ["C", 0.3333, 0.8333, 0.5191], ["C", 0.1667, 1.0, 0.5191], ["C", 0.3333, 0.3333, 0.5191], ["C", 0.5, 0.6667, 0.5191], ["C", 0.5, 0.1667, 0.5191], ["C", 0.6667, 0.5, 0.5191], ["C", 0.8333, 0.8333, 0.5191], ["C", 0.6667, 1.0, 0.5191], ["C", 0.8333, 0.3333, 0.5191], ["C", 0.0, 0.6667, 0.5191], ["C", 0.0, 0.1667, 0.5191], ["Si", 0.1667, 0.5, 0.4786], ["Si", 0.3333, 0.8333, 0.4786], ["Si", 0.1667, 1.0, 0.4786], ["Si", 0.3333, 0.3333, 0.4786], ["Si", 0.5, 0.6667, 0.4786], ["Si", 0.5, 0.1667, 0.4786], ["Si", 0.6667, 0.5, 0.4786], ["Si", 0.8333, 0.8333, 0.4786], ["Si", 0.6667, 1.0, 0.4786], ["Si", 0.8333, 0.3333, 0.4786], ["Si", 0.0, 0.6667, 0.4786], ["Si", 0.0, 0.1667, 0.4786], ["C", 0.1667, 0.6667, 0.4651], ["C", 0.3333, 0.0, 0.4651], ["C", 0.1667, 0.1667, 0.4651], ["C", 0.3333, 0.5, 0.4651], ["C", 0.5, 0.8333, 0.4651], ["C", 0.5, 0.3333, 0.4651], ["C", 0.6667, 0.6667, 0.4651], ["C", 0.8333, 0.0, 0.4651], ["C", 0.6667, 0.1667, 0.4651], ["C", 0.8333, 0.5, 0.4651], ["C", 0.0, 0.8333, 0.4651], ["C", 0.0, 0.3333, 0.4651], ["Si", 0.1667, 0.6667, 0.4247], ["Si", 0.3333, 0.0, 0.4247], ["Si", 0.1667, 0.1667, 0.4247], ["Si", 0.3333, 0.5, 0.4247], ["Si", 0.5, 0.8333, 0.4247], ["Si", 0.5, 0.3333, 0.4247], ["Si", 0.6667, 0.6667, 0.4247], ["Si", 0.8333, 0.0, 0.4247], ["Si", 0.6667, 0.1667, 0.4247], ["Si", 0.8333, 0.5, 0.4247], ["Si", 0.0, 0.8333, 0.4247], ["Si", 0.0, 0.3333, 0.4247], ["C", 1.0, 0.5, 0.4114], ["C", 0.1667, 0.8333, 0.4114], ["C", 0.0, 0.0, 0.4114], ["C", 0.1667, 0.3333, 0.4114], ["C", 0.3333, 0.6667, 0.4114], ["C", 0.3333, 0.1667, 0.4114], ["C", 0.5, 0.5, 0.4114], ["C", 0.6667, 0.8333, 0.4114], ["C", 0.5, 1.0, 0.4114], ["C", 0.6667, 0.3333, 0.4114], ["C", 0.8333, 0.6667, 0.4114], ["C", 0.8333, 0.1667, 0.4114], ["Si", 1.0, 0.5, 0.3708], ["Si", 0.1667, 0.8333, 0.3708], ["Si", 0.0, 0.0, 0.3708], ["Si", 0.1667, 0.3333, 0.3708], ["Si", 0.3333, 0.6667, 0.3708], ["Si", 0.3333, 0.1667, 0.3708], ["Si", 0.5, 0.5, 0.3708], ["Si", 0.6667, 0.8333, 0.3708], ["Si", 0.5, 1.0, 0.3708], ["Si", 0.6667, 0.3333, 0.3708], ["Si", 0.8333, 0.6667, 0.3708], ["Si", 0.8333, 0.1667, 0.3708], ["C", 0.1667, 0.6667, 0.3574], ["C", 0.3333, 0.0, 0.3574], ["C", 0.1667, 0.1667, 0.3574], ["C", 0.3333, 0.5, 0.3574], ["C", 0.5, 0.8333, 0.3574], ["C", 0.5, 0.3333, 0.3574], ["C", 0.6667, 0.6667, 0.3574], ["C", 0.8333, 0.0, 0.3574], ["C", 0.6667, 0.1667, 0.3574], ["C", 0.8333, 0.5, 0.3574], ["C", 0.0, 0.8333, 0.3574], ["C", 0.0, 0.3333, 0.3574], ["H", 0.1667, 0.6667, 0.3345], ["H", 0.3333, 0.0, 0.3345], ["H", 0.1667, 0.1667, 0.3345], ["H", 0.3333, 0.5, 0.3345], ["H", 0.5, 0.8333, 0.3345], ["H", 0.5, 0.3333, 0.3345], ["H", 0.6667, 0.6667, 0.3345], ["H", 0.8333, 0.0, 0.3345], ["H", 0.6667, 0.1667, 0.3345], ["H", 0.8333, 0.5, 0.3345], ["H", 0.0, 0.8333, 0.3345], ["H", 0.0, 0.3333, 0.3345], ["Si", 0.9997, 0.504, 0.9986], ["Si", 0.1651, 0.8372, 0.0018], ["Si", 0.0009, 0.0041, 0.9978], ["Si", 0.1686, 0.3364, 0.0001], ["Si", 0.3321, 0.6713, 0.001], ["Si", 0.3335, 0.1657, 0.0004], ["Si", 0.4973, 0.5004, 0.0015], ["Si", 0.6638, 0.8286, 0.0004], ["Si", 0.4996, 0.0013, 0.0015], ["Si", 0.6657, 0.3366, 0.9993], ["Si", 0.8353, 0.6716, 0.9999], ["Si", 0.8334, 0.1705, 0.9996], ["C", 0.1645, 0.668, 0.0137], ["C", 0.334, 0.0016, 0.0144], ["C", 0.1674, 0.1688, 0.0129], ["C", 0.3324, 0.504, 0.0137], ["C", 0.4996, 0.8346, 0.0139], ["C", 0.4991, 0.3336, 0.0134], ["C", 0.6659, 0.6654, 0.0141], ["C", 0.8323, 0.0015, 0.0121], ["C", 0.6671, 0.1702, 0.0132], ["C", 0.8336, 0.5018, 0.0127], ["C", 0.9994, 0.8384, 0.0135], ["C", 0.0006, 0.3366, 0.0122], ["Si", 0.1657, 0.6662, 0.054], ["Si", 0.3335, 0.0004, 0.0543], ["Si", 0.1665, 0.1665, 0.0535], ["Si", 0.3331, 0.5008, 0.0541], ["Si", 0.4998, 0.8333, 0.0541], ["Si", 0.5001, 0.3331, 0.0539], ["Si", 0.6667, 0.6664, 0.0541], ["Si", 0.8334, 0.0002, 0.0532], ["Si", 0.6669, 0.1676, 0.0538], ["Si", 0.8335, 0.5001, 0.0534], ["Si", 0.9996, 0.8346, 0.0537], ["Si", 0.9999, 0.334, 0.0534], ["C", 0.1667, 0.5, 0.0672], ["C", 0.3333, 0.8333, 0.0672], ["C", 0.1667, 1.0, 0.0672], ["C", 0.3333, 0.3333, 0.0672], ["C", 0.5, 0.6667, 0.0672], ["C", 0.5, 0.1667, 0.0672], ["C", 0.6667, 0.5, 0.0672], ["C", 0.8333, 0.8333, 0.0672], ["C", 0.6667, 1.0, 0.0672], ["C", 0.8333, 0.3333, 0.0672], ["C", 0.0, 0.6667, 0.0672], ["C", 0.0, 0.1667, 0.0672], ["Si", 0.1667, 0.5, 0.1077], ["Si", 0.3333, 0.8333, 0.1077], ["Si", 0.1667, 1.0, 0.1077], ["Si", 0.3333, 0.3333, 0.1077], ["Si", 0.5, 0.6667, 0.1077], ["Si", 0.5, 0.1667, 0.1077], ["Si", 0.6667, 0.5, 0.1077], ["Si", 0.8333, 0.8333, 0.1077], ["Si", 0.6667, 1.0, 0.1077], ["Si", 0.8333, 0.3333, 0.1077], ["Si", 0.0, 0.6667, 0.1077], ["Si", 0.0, 0.1667, 0.1077], ["C", 0.1667, 0.6667, 0.1212], ["C", 0.3333, 0.0, 0.1212], ["C", 0.1667, 0.1667, 0.1212], ["C", 0.3333, 0.5, 0.1212], ["C", 0.5, 0.8333, 0.1212], ["C", 0.5, 0.3333, 0.1212], ["C", 0.6667, 0.6667, 0.1212], ["C", 0.8333, 0.0, 0.1212], ["C", 0.6667, 0.1667, 0.1212], ["C", 0.8333, 0.5, 0.1212], ["C", 0.0, 0.8333, 0.1212], ["C", 0.0, 0.3333, 0.1212], ["Si", 0.1667, 0.6667, 0.1616], ["Si", 0.3333, 0.0, 0.1616], ["Si", 0.1667, 0.1667, 0.1616], ["Si", 0.3333, 0.5, 0.1616], ["Si", 0.5, 0.8333, 0.1616], ["Si", 0.5, 0.3333, 0.1616], ["Si", 0.6667, 0.6667, 0.1616], ["Si", 0.8333, 0.0, 0.1616], ["Si", 0.6667, 0.1667, 0.1616], ["Si", 0.8333, 0.5, 0.1616], ["Si", 0.0, 0.8333, 0.1616], ["Si", 0.0, 0.3333, 0.1616], ["C", 1.0, 0.5, 0.175], ["C", 0.1667, 0.8333, 0.175], ["C", 0.0, 0.0, 0.175], ["C", 0.1667, 0.3333, 0.175], ["C", 0.3333, 0.6667, 0.175], ["C", 0.3333, 0.1667, 0.175], ["C", 0.5, 0.5, 0.175], ["C", 0.6667, 0.8333, 0.175], ["C", 0.5, 1.0, 0.175], ["C", 0.6667, 0.3333, 0.175], ["C", 0.8333, 0.6667, 0.175], ["C", 0.8333, 0.1667, 0.175], ["Si", 1.0, 0.5, 0.2155], ["Si", 0.1667, 0.8333, 0.2155], ["Si", 0.0, 0.0, 0.2155], ["Si", 0.1667, 0.3333, 0.2155], ["Si", 0.3333, 0.6667, 0.2155], ["Si", 0.3333, 0.1667, 0.2155], ["Si", 0.5, 0.5, 0.2155], ["Si", 0.6667, 0.8333, 0.2155], ["Si", 0.5, 1.0, 0.2155], ["Si", 0.6667, 0.3333, 0.2155], ["Si", 0.8333, 0.6667, 0.2155], ["Si", 0.8333, 0.1667, 0.2155], ["C", 0.1667, 0.6667, 0.229], ["C", 0.3333, 0.0, 0.229], ["C", 0.1667, 0.1667, 0.229], ["C", 0.3333, 0.5, 0.229], ["C", 0.5, 0.8333, 0.229], ["C", 0.5, 0.3333, 0.229], ["C", 0.6667, 0.6667, 0.229], ["C", 0.8333, 0.0, 0.229], ["C", 0.6667, 0.1667, 0.229], ["C", 0.8333, 0.5, 0.229], ["C", 0.0, 0.8333, 0.229], ["C", 0.0, 0.3333, 0.229], ["H", 0.1667, 0.6667, 0.2519], ["H", 0.3333, 0.0, 0.2519], ["H", 0.1667, 0.1667, 0.2519], ["H", 0.3333, 0.5, 0.2519], ["H", 0.5, 0.8333, 0.2519], ["H", 0.5, 0.3333, 0.2519], ["H", 0.6667, 0.6667, 0.2519], ["H", 0.8333, 0.0, 0.2519], ["H", 0.6667, 0.1667, 0.2519], ["H", 0.8333, 0.5, 0.2519], ["H", 0.0, 0.8333, 0.2519], ["H", 0.0, 0.3333, 0.2519], ["O", 0.6308, 0.8697, 0.689], ["In", 0.3476, 0.3532, 0.6494], ["O", 0.0542, 0.1547, 0.7283], ["O", 0.4265, 0.3589, 0.7273], ["O", 0.2213, 0.9729, 0.7249], ["O", 0.3563, 0.19, 0.9097], ["O", 0.6961, 0.9991, 0.7407], ["O", 0.647, 0.3079, 0.6208], ["O", 0.3265, 0.6691, 0.6824], ["O", 0.5265, 0.5539, 0.9113], ["O", 0.0114, 0.4084, 0.6716], ["O", 0.172, 0.729, 0.7899], ["O", 0.545, 0.1467, 0.7269], ["In", 0.3392, 0.5132, 0.9381], ["O", 0.4892, 0.4223, 0.8121], ["In", 0.8679, 0.8945, 0.8331], ["O", 0.4108, 0.5457, 0.8626], ["O", 0.6539, 0.8097, 0.6232], ["In", 0.0436, 0.6653, 0.825], ["O", 0.7341, 0.4828, 0.6747], ["O", 0.1811, 0.343, 0.965], ["In", 0.1722, 0.1731, 0.9392], ["O", 0.0267, 0.0911, 0.8122], ["O", 0.5002, 0.9865, 0.6201], ["In", 0.1598, 0.6038, 0.6514], ["In", 0.27, 0.6149, 0.7676], ["In", 0.8564, 0.9254, 0.7057], ["O", 0.3012, 0.8852, 0.9177], ["O", 0.8545, 0.6809, 0.6217], ["O", 0.2252, 0.5881, 0.9122], ["O", 0.8766, 0.1178, 0.6855], ["Hf", 0.3973, 0.3564, 0.8821], ["Hf", 0.322, 0.4576, 0.8236], ["O", 0.1111, 0.4163, 0.838], ["Hf", 0.6076, 0.3112, 0.8256], ["O", 0.8467, 0.7957, 0.6719], ["O", 0.3309, 0.7952, 0.7412], ["In", 0.6641, 0.8106, 0.7612], ["O", 0.0496, 0.8641, 0.8333], ["Hf", 0.4856, 0.1297, 0.6466], ["O", 0.3337, 0.1535, 0.965], ["In", 0.0635, 0.1694, 0.7714], ["O", 0.8287, 0.1782, 0.9638], ["Hf", 0.8058, 0.565, 0.8711], ["O", 0.8149, 0.5171, 0.8293], ["O", 0.6674, 0.2051, 0.6706], ["In", 0.4347, 0.3337, 0.7712], ["In", 0.5148, 0.8771, 0.8173], ["O", 0.4942, 0.5414, 0.6758], ["In", 0.2355, 0.1557, 0.7069], ["O", 0.2618, 0.1144, 0.7795], ["In", 0.092, 0.447, 0.8814], ["O", 0.3211, 0.6735, 0.965], ["O", 0.8404, 0.6801, 0.9656], ["In", 0.9897, 0.15, 0.647], ["O", 0.0967, 0.0445, 0.6711], ["O", 0.7686, 0.7307, 0.866], ["O", 0.725, 0.2118, 0.8416], ["O", 0.0173, 0.5992, 0.8691], ["Hf", 0.1802, 0.7055, 0.9399], ["O", 0.8655, 0.0643, 0.8576], ["O", 0.474, 0.6331, 0.7462], ["O", 0.1671, 0.8413, 0.6205], ["In", 0.5959, 0.3357, 0.7043], ["In", 0.6953, 0.1769, 0.7634], ["O", 0.6988, 0.8585, 0.805], ["Hf", 0.7172, 0.0936, 0.8778], ["O", 0.3334, 0.6698, 0.6224], ["O", 0.5058, 0.0003, 0.7856], ["O", 0.8423, 0.1801, 0.6223], ["O", 0.2197, 0.3404, 0.6868], ["In", 0.6751, 0.9845, 0.9444], ["O", 0.1003, 0.7412, 0.673], ["O", 0.221, 0.3346, 0.9078], ["In", 0.5808, 0.7334, 0.881], ["O", 0.3445, 0.1696, 0.6211], ["In", 0.6804, 0.6238, 0.6514], ["O", 0.6211, 0.1352, 0.9157], ["O", 0.4123, 0.2263, 0.6751], ["O", 0.1692, 0.839, 0.9673], ["O", 0.8951, 0.2839, 0.8982], ["In", 0.2669, 0.8297, 0.7026], ["Hf", 0.3753, 0.5393, 0.7088], ["In", 0.3066, 0.9487, 0.765], ["O", 0.9963, 0.9915, 0.6201], ["O", 0.8475, 0.8337, 0.7437], ["Hf", 0.6573, 0.0646, 0.7024], ["O", 0.1686, 0.3233, 0.623], ["Hf", 0.0149, 0.3155, 0.709], ["O", 0.649, 0.8102, 0.9659], ["In", 0.8243, 0.3425, 0.9355], ["O", 0.0064, 0.0181, 0.9629], ["O", 0.5507, 0.8973, 0.8599], ["In", 0.2189, 0.0785, 0.8253], ["In", 0.5044, 0.8173, 0.6518], ["O", 0.8264, 0.2775, 0.7232], ["O", 0.4433, 0.9642, 0.6754], ["O", 0.0056, 0.5138, 0.9625], ["In", 0.8281, 0.3836, 0.6497], ["O", 0.4872, 0.4935, 0.9664], ["O", 0.8019, 0.5071, 0.9131], ["In", 0.9257, 0.2241, 0.8252], ["O", 0.9959, 0.5084, 0.6205], ["O", 0.4269, 0.1319, 0.8344], ["Hf", 0.0276, 0.8542, 0.6494], ["O", 0.5019, 0.0015, 0.9662], ["O", 0.1783, 0.4802, 0.7307], ["Hf", 0.4238, 0.0766, 0.9329], ["O", 0.899, 0.2296, 0.7821], ["O", 0.2652, 0.2689, 0.8494], ["O", 0.5979, 0.3976, 0.8672], ["O", 0.6957, 0.9242, 0.9049], ["O", 0.5106, 0.4932, 0.6208], ["O", 0.2425, 0.3775, 0.7828], ["In", 0.6709, 0.5429, 0.9417], ["O", 0.662, 0.3419, 0.9636], ["O", 0.3825, 0.6569, 0.8072], ["O", 0.622, 0.31, 0.7821]]}, "definitions": "The barrier for holes is the channel's valence edge less the insulator's, and that for electrons is the insulator's conduction edge less the channel's. By our own rule, the glass's valence edge passes over one filled level for every 20 anions, which in oxides usually puts it 0.2 to 0.7 eV under the highest, and with nitrogen can put it further. Its conduction edge passes over up to as many empty levels that are spread over fewer than ten atoms.", "run_times": ["r²SCAN and HSE06 on the channel's crystal (8 atoms): 8 s on 16 vCPUs (Intel Xeon).", "melt, quench and vibrations of the glass with PET-MAD, 6 runs (106 atoms): 1,119 to 2,034 s each on 4 vCPUs (AMD EPYC, Intel Xeon).", "r²SCAN relaxation of the glass in the DFT code, 6 runs (106 atoms): 276 to 663 s each on 16 vCPUs (AMD EPYC, Intel Xeon).", "levels of the glass in the DFT code, once with HSE06 and twice with dielectric-dependent PBE0, 6 runs (106 atoms): 383 to 657 s each on 16 vCPUs (AMD EPYC, Intel Xeon).", "melt and quench of the insulator on the channel with PET-MAD, 10 runs (286 atoms): 1,077 to 3,033 s each on 16 vCPUs (AMD EPYC).", "r²SCAN relaxation of the stack in the DFT code, 10 runs (382 atoms): 238 to 387 s each on 16 vCPUs (AMD EPYC, Intel Xeon)."]}